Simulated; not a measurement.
{"formula": "LiSn2Br6", "space_group": "Pnnm", "property": "electric field gradients and quadrupole couplings", "method": {"name": "r²SCAN+rVV10", "program": "dft", "known_error": "In our tests on 74 crystals, 83 quadrupole couplings of various elements lay typically 10% from the measured ones, and within 25% four times in five, though small ones can be far off."}, "notes": ["The gradients are for atoms at rest. Vzz is the tensor's principal value of largest size. A coupling is the size of eQVzz/h, for the isotope's tabulated quadrupole moment Q (Stone, IAEA, INDC(NDS)-0833, 2021). A site's number counts its element's sites in the structure's order.", "Spin–orbit coupling is left out, which can move the gradients at and beside Sn. In our tests it moved some heavy elements' by next to nothing, and Bi's in Bi₂Se₃ by over half."], "caution": "Some of these results are doubtful; see the notes after them.", "structure": {"cell": {"a": 6.575, "b": 7.054, "c": 11.873}, "sites": [["Li", "2a", 0, 0, 0], ["Sn", "4f", 0, 0.5, 0.1731], ["Br", "4g", 0.2373, 0.3216, 0], ["Br", "8h", 0.243, 0.8283, 0.1619]], "relaxed_in": "r²SCAN+rVV10", "starting_structure": "a calculated one from the Alexandria database"}, "values": {"sites": {"Li": {"Vzz_1e21_V_per_m2": -0.02}, "Sn": {"Vzz_1e21_V_per_m2": -2.01, "asymmetry": 0.88}, "Br1": {"Vzz_1e21_V_per_m2": -16.0, "asymmetry": 0.08, "Vzz_axis": "towards a neighbouring Li", "isotope": "79Br", "quadrupole_coupling_size_MHz": 119, "highest_NQR_line_MHz": 59.6}, "Br2": {"Vzz_1e21_V_per_m2": 31.4, "asymmetry": 0.51, "Vzz_axis": "at 73° to its shortest bond (to Li)", "isotope": "79Br", "quadrupole_coupling_size_MHz": 234, "highest_NQR_line_MHz": 122}}}, "ground_state": {"method": "r²SCAN+rVV10", "program": "dft", "energy_above_hull_meV_per_atom": 72, "magnetic_order": "none"}, "notes_on_the_results": {"notes": ["By Löwdin's projections, Br1's p orbital along the axis of Vzz holds 1.92 electrons, and the two across it 1.73 each on average; Br2's p orbital along the axis of Vzz holds 1.59 electrons, and the two across it 1.90 each on average. These counts move charge from anions to cations, so they compare only between sites with like neighbours, and to about 0.03 electron. In our tests such counts followed large changes of a gradient, but not always those of about 10%.", "At Li and Sn, a coarser mesh of k-points may change the gradient by up to a quarter, or by 0.04 × 10²¹ V/m² where it is small.", "At Li the asymmetry comes out as 0.34, and 7Li's coupling and highest NQR line as 0.02 and 0.01 MHz. Only Vzz is given as a value, and it shows only that the gradient is near zero, since in a metal so small a one may be mostly the k-mesh's noise.", "Where the asymmetry is near 1, Vzz's sign and axis say little.", "The remaining notes are on the crystal's structure and ground state.", "In our runs, under 1% of the halogen-rich crystals that began from a measured structure were metals without moments. So the real crystal may distort, split its valences or take moments, and have a gap, though HSE06 seldom opened one in such a metal's own structure."]}, "run_times": {"this_property": ["r²SCAN+rVV10 single point with electric field gradients, 2 runs (18 atoms): 16 s (150 k-points) and 36 s (336 k-points) on 16 vCPUs (Intel Xeon).", "r²SCAN+rVV10 single point (18 atoms, 150 k-points): 22 s on 16 vCPUs (Intel Xeon).", "Together these used 20 vCPU-minutes."]}}